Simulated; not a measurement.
{"formula": "Sr3Ca2(PO4)3F", "space_group": "P1", "property": "refractive index and optical absorption", "method": {"name": "r²SCAN by independent particles, moved to HSE06's gap, without excitons, local fields, phonons or spin–orbit coupling", "program": "dft", "known_error": "In our tests on 54 crystals with direct gaps over 1.2 eV, it missed the refractive index measured below the gap by 3% on average, while Abbe numbers were about a quarter too high, and absorption near the edge was often only half the measured."}, "notes": ["The onsets share the error of HSE06's gap. In our tests on 19 crystals other than halides to which it gave over 6 eV, HSE06 missed the measured gap, mostly an edge of absorption, by 0.65 eV on average, and was usually too narrow.", "The remaining notes are on the crystal's structure and ground state.", "The gap in r²SCAN is typically 20 to 30% too narrow, by our tests."], "structure": {"cell": {"a": 7.127, "b": 9.553, "c": 9.577, "alpha": 119.84, "beta": 90.12, "gamma": 90.12}, "sites": [["Sr", "1a", 0, 0, 0], ["Sr", "1a", -0.002, 0.7781, 0.2656], ["Sr", "1a", 0.2501, 0.3508, 0.92], ["Sr", "1a", 0.4962, 0.0334, 0.4917], ["Sr", "1a", 0.7506, 0.6848, 0.5826], ["Sr", "1a", 1.0061, 0.2757, 0.4914], ["Ca", "1a", 0.2522, 0.6954, 0.5829], ["Ca", "1a", 0.5054, 0.2616, 0.2432], ["Ca", "1a", 0.5008, 0.7635, 0.994], ["Ca", "1a", 0.7469, 0.3535, 0.9189], ["P", "1a", -0.0004, 0.0522, 0.6542], ["P", "1a", 0.005, 0.6193, 0.8806], ["P", "1a", 0.0064, 0.3863, 0.2226], ["P", "1a", 0.5064, 0.4157, 0.6178], ["P", "1a", 0.504, 0.9861, 0.8508], ["P", "1a", 0.5019, 0.6465, 0.2801], ["O", "1a", 0.0198, 0.6769, 0.7566], ["O", "1a", 0.0149, 0.869, 0.5892], ["O", "1a", 0.0248, 0.5103, 0.4036], ["O", "1a", 0.1804, 0.1174, 0.6188], ["O", "1a", 0.1857, 0.2828, 0.1603], ["O", "1a", 0.1832, 0.6658, 0.9867], ["O", "1a", 0.3284, 0.7566, 0.33], ["O", "1a", 0.3489, 0.3248, 0.4947], ["O", "1a", 0.3318, 0.9356, 0.9125], ["O", "1a", 0.4872, 0.9054, 0.6659], ["O", "1a", 0.471, 0.5995, 0.7086], ["O", "1a", 0.4881, 0.5436, 0.3636], ["O", "1a", 0.519, 0.1717, 0.9325], ["O", "1a", 0.5203, 0.3526, 0.7376], ["O", "1a", 0.5144, 0.5408, 0.0955], ["O", "1a", 0.6864, 0.3828, 0.5182], ["O", "1a", 0.6777, 0.9141, 0.8879], ["O", "1a", 0.6766, 0.7552, 0.3469], ["O", "1a", 0.8352, 0.0873, 0.572], ["O", "1a", 0.8383, 0.2729, 0.1941], ["O", "1a", 0.8341, 0.6983, 0.9914], ["O", "1a", 0.9708, 0.1429, 0.8384], ["O", "1a", 0.9821, 0.434, 0.7945], ["O", "1a", 0.9772, 0.4742, 0.1255], ["F", "1a", 0.0531, 0.0189, 0.256], ["F", "1a", 0.5343, 0.0112, 0.2254]], "relaxed_in": "r²SCAN", "starting_structure": "a calculated one from the Materials Project"}, "values": {"refractive_index_at_long_wavelengths": 1.64, "electronic_permittivity": 2.69, "refractive_index_at_589_nm": 1.65, "birefringence_at_long_wavelengths": 0.002, "birefringence_at_589_nm": 0.002, "abbe_number": 76, "onset_of_direct_absorption_at_1_per_μm_eV": 8.14, "onset_above_band_gap_eV": 0.88, "onset_of_direct_absorption_at_10_per_μm_eV": 8.52, "direct_absorption_at_589_nm_per_μm": 0, "efficiency_of_an_ideal_solar_cell_0.5_μm_thick_by_direct_absorption_percent": 0.0}, "ground_state": {"method": "r²SCAN", "program": "dft", "energy_above_hull_meV_per_atom": 4, "magnetic_order": "none"}, "notes_on_the_results": {"notes": ["Every transition is moved up by 1.08 eV, which makes the least direct gap 7.26 eV, as in HSE06. That is also its band gap.", "The transition across r²SCAN's least direct gap, at Γ, is forbidden or nearly so: its Kane energy 2|p|²/m is under 0.01 eV. The first transition at that point whose mean Kane energy is 1 eV or more lies 1.18 eV higher.", "Direct absorption that is under 1 per μm, but can still matter in a thick piece, begins at the least direct gap of 7.26 eV.", "Some polarisation reaches 1 per μm at 8.09 eV, and at 8.19 eV all of them do, a spread of 0.10 eV. The first polarisation lies at 14° from c and the last at 7° from a, 88° apart.", "Up to 14 eV, the mean ε₂, smoothed by 0.1 eV, has a peak of 3.6 at 11.1 eV."]}, "run_times": {"this_property": ["HSE06 single point with band energies (42 atoms, 12 k-points, bands at 6 k-points): 68 s on 16 vCPUs (AMD EPYC).", "r²SCAN single point with independent-particle optics (42 atoms, 36 k-points, 325 bands, k·p interpolation between the k-points): 2.1 min on 16 vCPUs (AMD EPYC).", "r²SCAN single point with independent-particle optics (42 atoms, 36 k-points, 1 k-point for the optics, 135 empty bands): 55 s on 16 vCPUs (AMD EPYC).", "Together these used 66 vCPU-minutes."]}}